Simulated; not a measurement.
{"formula": "Co2NiGaN", "space_group": "P4/mmm", "property": "band gap", "method": {"name": "HSE06, without phonons or spin–orbit coupling", "program": "dft", "known_error": "In our tests HSE06 left no gap in two magnets that are measured to have one of about 1 eV or more."}, "notes": ["The calculation keeps the crystal's symmetry, so it could miss a gap that needs orbitals or charges to order, or atoms to pair.", "The remaining notes are on the crystal's structure and ground state.", "r²SCAN can give a metal moments that are too large, or that the real one lacks, and can choose the wrong order."], "caution": "Some of these results are doubtful; see the notes after them.", "values": {"band_gap_eV": 0.0}, "structure": {"cell": {"a": 3.71, "c": 3.773}, "sites": [["Co", "2e", 0, 0.5, 0.5], ["Ni", "1a", 0, 0, 0], ["Ga", "1c", 0.5, 0.5, 0], ["N", "1b", 0, 0, 0.5]], "relaxed_in": "r²SCAN", "starting_structure": "a calculated one from the Alexandria database"}, "ground_state": {"method": "r²SCAN", "program": "dft", "energy_above_hull_meV_per_atom": 189, "band_gap_eV": 0.0, "magnetic_order": "ferromagnetic"}, "notes_on_the_results": {"notes": ["Neither spin has a gap at the Fermi level in HSE06.", "HSE06's state is the lower of two that were found with the d or f orbitals filled differently, by 42 meV per atom."]}, "run_times": {"this_property": ["HSE06 single point with band energies, 2 runs (5 atoms, 250 k-points, bands at 14 k-points, spin-polarised): 42 to 50 s each on 16 vCPUs (Intel Xeon).", "PBEsol+U single point, 2 runs (5 atoms, 54 k-points, spin-polarised): 9 to 48 s each on 4 vCPUs (Intel Xeon).", "PBEsol+U search for the lowest filling of the orbitals (5 atoms, 54 k-points, spin-polarised, light settings): 49 s on 4 vCPUs (Intel Xeon).", "PBEsol+U single point (5 atoms, 54 k-points, spin-polarised): 14 s on 4 vCPUs (Intel Xeon).", "Together these used 33 vCPU-minutes."]}}